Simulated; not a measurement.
{"subject": "Diffusion of one Ti adatom on hydroxylated α-Al₂O₃(0001), with 15.3 bridging OH per nm²", "series": ["Adatoms on hydroxylated α-Al₂O₃(0001), with 15.3 bridging OH per nm², in which the adatom changes"], "substrate": "The cell has Al₄₉H₂₁O₈₄ and one adatom, in 12.58 × 12.58 Å at 120°, and is 23.0 Å high. The slab was cut from the bulk crystal, with 4 Al–O₃–Al layers, of which the lowest is held. Each outer Al was replaced by three H. Its back is bare. Its lattice constants are r²SCAN+rVV10's. Its hydroxyls are in one of three equivalent ordered patterns, so any difference between directions belongs to that pattern, and not to the threefold crystal. The clean slab was relaxed in each semilocal method, also from one random shake, which found nothing lower by over 0.02 eV.", "method": {"r²SCAN+rVV10": "Plane-wave PAW in the DFT code, with a cutoff of 570 eV (the middle of a smooth one), 2 × 2 k-points centred on Γ, Gaussian smearing of 0.01 eV extrapolated to zero, and a dipole correction. Spin is collinear, with a free moment. Each site and saddle is converged to 0.03 eV/Å on DFT's own forces, and each saddle's DFT curvature along its path is negative or nearly zero, unless a doubt says otherwise. Forces had an SCF tolerance of 1e-6 eV an atom, which is looser than the default. Each energy had the default, and the program's search for lower electronic states.", "rev-vdW-DF2": "Converged in the same way in the same cell, with a cutoff of 510 eV. Its points began at r²SCAN+rVV10's, and it had no search of its own for other sites or paths.", "PBEsol": "Converged in the same way in the same cell, with a cutoff of 510 eV. Its points began at r²SCAN+rVV10's, and it had no search of its own for other sites or paths.", "HSE06+D3(BJ)": "Single points on r²SCAN+rVV10's structures, at 510 eV, with the search for lower electronic states. D3 has its published weights, under which its coefficients can jump along a path, so the barriers are HSE06's without it. Only each route's highest saddle was repeated.", "search": "The learned potential PET-MAD-S v1.6.0, corrected to this case's 160 r²SCAN+rVV10 points, proposed the structures. From 16 unlike places it found 43 sites and traced 72 paths between sites. Exchange with the surface's atoms isn't covered. Every energy here is DFT's, but which sites a saddle joins, and the stability of each point in other directions, rest on that corrected potential. Two uncorrected potentials also relaxed starts on and between the surface's caps. DFT tried 3 proposals of theirs, which gave no site under the lowest until then. Routes that stop at a minimum beneath the surface weren't sought.", "left_out": "The energies have no zero-point or thermal part, and no spin–orbit coupling. The cell is neutral, and the surface has no defects but those named."}, "known_errors": ["Against 87 measured barriers on flat faces, mostly of metals, r²SCAN+rVV10's median error is 26% (0.08 eV), more often too high than too low, which misses our mark of 20%. Between cases that share an adatom or a substrate and differ by over 0.1 eV, it has the right order in 169 of 186 pairs, with a mean error of 47% of the mean difference. The measurements have errors too, and those of different laboratories sometimes differ severalfold. Only 9 of them aren't on metals (Ge(001), Si(001), TiO2(110), graphene), and there the median error is 31% (0.09 eV), or 26% in PBEsol.", "Against 26 measured adsorption energies of metal atoms, nearly all on metals, r²SCAN+rVV10's median error is 26% (0.53 eV; always guessing the measured median gives 15%), and it binds too strongly in 21. That misses our mark of 10%.", "A harder search from other starts, begun on another potential, was made for 19 random cases of this sort (4 slower ones, on the less symmetric faces above all, had not ended, and may do worse). It changed 1 of 18 barriers by over 0.03 eV (+0.12 eV), and 3 more had a value in only one of the searches. Rearranged structures are only met by chance, and it met one over 0.1 eV below the usual search's lowest in 4 of those cases. In one its lowest site was 0.1 eV (3%) lower.", "Thicker or wider slabs of this sort weren't tried with an adatom."], "meanings": "An adsorption energy is from the clean slab and the free atom, and is negative where the atom binds. A barrier for hopping is the highest saddle on the lowest route that was found from the adatom's lowest site to a copy of it, less that site's energy. A structure counts as rearranged, and not as a site, if an atom of the slab has left its place, or if the adatom lies over 2 Å below where it would touch the slab from above (by covalent radii). Hydrogen isn't counted in that height, and at a site the hydrogens may have turned, and one may have left its atom, by up to 4.2 Å.", "doubts": ["Some of these results are doubtful; see the notes after them."], "energies_eV": {"adsorption energy": {"r²SCAN+rVV10": -3.959, "rev-vdW-DF2": -4.101, "PBEsol": -4.133, "HSE06+D3(BJ)": -3.951}, "adsorption energy in the rearranged structure": {"r²SCAN+rVV10": -6.209}}, "not_found": ["r²SCAN+rVV10 has no barrier for hopping in the easiest direction, as its search ended at its limit of paths or time with no route for that."], "agreement_between_methods": ["The adsorption energy spans 0.182 eV among these 4 methods, or 5% of their mean size.", "They agree on the sign of each energy that more than one of them gives."], "sites_and_saddles_in_r²SCAN+rVV10": {"lowest site": {"nearest_neighbours_A": "1 H at 1.84, 1 O at 1.90, 1 O at 2.10, 1 O at 2.33, 1 H at 2.55, 1 Al at 2.82", "height_over_the_clean_slab's_outermost_atom_A": 0.61, "most_displaced_atom_of_the_slab_but_any_H_that_keeps_its_bond": "H, by 2.28 Å, with its neighbours 1 Ti at 1.84 Å", "adatom's_Bader_charge_e": 1.34, "adatom's_Hirshfeld_moment_muB": 1.79, "cell's_moment_muB": 2.0, "highest_filled_and_lowest_empty_level_at_the_sampled_k_points_from_the_vacuum_eV": {"r²SCAN+rVV10": [-2.76, -1.67], "HSE06+D3(BJ)": [-3.12, -1.14]}, "atoms_around_the_adatom_A": "Ti 0.00 0.00 0.00; H -1.33 0.55 1.14; O -0.71 -0.89 -1.52; O 0.15 1.54 -1.42; O 1.75 -0.49 -1.45; H -0.74 1.95 -1.47; Al 0.39 -0.02 -2.79; H 2.50 0.13 -1.41; H -2.68 0.94 -0.53; O -2.64 1.02 -1.50; Al -2.25 -0.53 -2.36; H -1.03 -3.02 -1.42; H -2.98 -1.90 -0.63; O 1.07 -3.17 -1.48; Al 1.32 2.62 -2.35; H 1.43 -3.42 -0.62; Al 2.19 -2.04 -2.36; H 2.99 2.33 -0.59; O -1.17 0.46 -3.65; O 2.84 2.13 -1.52; O -3.39 -1.63 -1.46; O 0.84 -1.60 -3.64; O 1.58 1.16 -3.61"}, "rearranged structure": {"energy_over_the_lowest_site_eV": -2.25, "nearest_neighbours_A": "1 H at 1.76, 1 O at 1.78, 1 O at 1.80, 1 O at 1.81, 1 H at 2.36, 1 H at 2.44, 1 H at 2.47, 1 Al at 2.63", "height_over_the_clean_slab's_outermost_atom_A": 0.14, "most_displaced_atom_of_the_slab_but_any_H_that_keeps_its_bond": "H, by 2.56 Å, with its neighbours 1 H at 0.76, 1 H at 2.16, 1 Ti at 2.36 Å", "adatom's_Bader_charge_e": 2.13, "adatom's_Hirshfeld_moment_muB": 0.0, "highest_filled_and_lowest_empty_level_at_the_sampled_k_points_from_the_vacuum_eV": {"r²SCAN+rVV10": [-6.28, -2.2]}, "atoms_around_the_adatom_A": "Ti 0.00 0.00 0.00; H -0.41 0.03 1.71; O 0.07 -1.55 -0.88; O -1.46 0.48 -0.93; O 1.01 1.19 -0.92; H 1.71 -0.35 1.59; H 2.01 -0.72 -1.17; H 2.20 -0.45 1.02; Al -0.49 1.69 -1.95; Al -1.40 -0.97 -2.27; H -2.45 -1.53 -0.16; O -0.20 0.18 -3.15; O 2.90 -1.06 -1.03; O -2.54 -1.89 -1.04; O -0.90 3.18 -1.01; Al 0.42 -3.04 -1.88; Al 2.23 2.13 -2.20; H 2.18 -3.13 -0.17; H -0.14 3.79 -0.97; H -3.76 0.71 -0.97; H 2.19 3.28 -0.16; O 3.60 1.59 -1.00; O 1.53 -2.08 -3.14; O 0.65 2.58 -3.15; O 2.62 0.55 -3.14; O 1.96 -3.50 -1.03; O -0.96 -2.56 -3.12"}}, "clean_surface": {"band_edges_on_a_Γ_centred_3x3_mesh_from_the_vacuum_eV": {"r²SCAN+rVV10": [-5.57, -0.57], "HSE06+D3(BJ)": [-6.32, -0.63]}, "the_same_at_the_k_points_of_the_adatom's_runs,_which_can_miss_the_edges": {"r²SCAN+rVV10": [-5.57, -0.57], "HSE06+D3(BJ)": [-6.32, -0.63]}}, "free_atom": {"moment_muB": {"r²SCAN+rVV10": 4.0, "rev-vdW-DF2": 3.5, "PBEsol": 4.0, "HSE06+D3(BJ)": 2.0}, "note": "Each is that method's lowest state, while the real atom has 2 unpaired electrons (by ASE's table)."}, "notes_on_the_results": {"doubts": ["The search in r²SCAN+rVV10 stopped at its limit of paths or time, with rival routes untraced, so a barrier may be too high.", "The search met a structure in which the atom has gone beneath the surface, or displaced or reacted with its atoms, and which is 2.25 eV lower in r²SCAN+rVV10. So any barriers are those of a metastable adatom, and the barrier to that structure, which wasn't calculated, may be lower.", "At the lowest site one O–H bond has gone from 0.96 to 3.09 Å, with that H 1.84 Å from the adatom. So the adsorption energy includes a partial or whole reaction with the surface, and a hop may break and remake such bonds."]}, "run_times": ["r²SCAN+rVV10 relaxation of a clean slab (154 atoms): 145 s on 16 vCPUs (AMD EPYC).", "search for sites and paths on the learned potential PET-MAD-S v1.6.0 (155 atoms): 6,232 s on 16 vCPUs (AMD EPYC).", "r²SCAN+rVV10 single points that steer the search in the DFT code, 10 runs (155 atoms): 273 to 905 s each on 16 vCPUs (AMD EPYC, AMD EPYC 9755, Intel Xeon, Intel Xeon 6975P-C, Intel Xeon Platinum 8488C).", "search for sites and paths on the learned potential PET-MAD-S v1.6.0, corrected to the DFT points so far, 8 runs (155 atoms): 11,318 to 21,754 s each on 16 vCPUs (AMD EPYC, Intel Xeon).", "r²SCAN+rVV10 points that settle a minimum, and its search for lower states, in the DFT code, 2 runs (155 atoms): 574 to 790 s each on 16 vCPUs (AMD EPYC, Intel Xeon).", "r²SCAN+rVV10 points that settle a minimum, and its search for lower states, in the DFT code, 9 runs (155 atoms): 39 to 156 s each on one H100.", "search for sites between the caps, on the learned potential PET-MAD-S v1.6.0 (155 atoms): 317 s on 16 vCPUs (AMD EPYC).", "search for sites between the caps, on the learned potential PET-OMat-S v1.0.0 (155 atoms): 346 s on 16 vCPUs (AMD EPYC).", "r²SCAN+rVV10 single points that steer the search in the DFT code, 30 runs (155 atoms): 19 to 31 s each on one H100.", "r²SCAN+rVV10 points that settle a saddle, and its search for lower states, in the DFT code, 5 runs (155 atoms): 56 to 218 s each on one H100.", "r²SCAN+rVV10 single point of a clean slab, with the search for lower states, in the DFT code (154 atoms): 167 s on 16 vCPUs (AMD EPYC).", "r²SCAN+rVV10 states of a free atom in the DFT code (1 atoms): 54 s on 8 vCPUs (AMD EPYC).", "r²SCAN+rVV10 single point of a clean slab, for its band edges, in the DFT code (154 atoms): 8 s on one H200.", "rev-vdW-DF2 relaxation of a clean slab, 2 runs (154 atoms): 82 to 162 s each on 16 vCPUs (AMD EPYC, Intel Xeon).", "rev-vdW-DF2 points that settle a minimum, and its search for lower states, in the DFT code, 2 runs (155 atoms): 42 to 60 s each on one H100.", "PBEsol relaxation of a clean slab, 2 runs (154 atoms): 75 to 232 s each on 16 vCPUs (Intel Xeon).", "PBEsol points that settle a minimum, and its search for lower states, in the DFT code, 2 runs (155 atoms): 51 to 53 s each on one H100.", "rev-vdW-DF2 single point of a clean slab, with the search for lower states, in the DFT code (154 atoms): 185 s on 16 vCPUs (Intel Xeon).", "rev-vdW-DF2 states of a free atom in the DFT code (1 atoms): 124 s on 8 vCPUs (AMD EPYC).", "PBEsol single point of a clean slab, with the search for lower states, in the DFT code (154 atoms): 157 s on 16 vCPUs (Intel Xeon).", "PBEsol states of a free atom in the DFT code (1 atoms): 69 s on 8 vCPUs (AMD EPYC).", "HSE06+D3(BJ) single point of a clean slab, with the search for lower states, in the DFT code (154 atoms): 50 s on one H100.", "HSE06+D3(BJ) states of a free atom in the DFT code (1 atoms): 41 s on 8 vCPUs (AMD EPYC).", "HSE06+D3(BJ) single point of a clean slab, for its band edges, in the DFT code (154 atoms): 14 s on one H100.", "HSE06+D3(BJ) single points, with the search for lower states, in the DFT code (155 atoms): 68 s on one H100."]}